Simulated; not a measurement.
{"material": "CuPd(110) on BeO(11−20) (wurtzite structure)", "family": "metal films on oxides and halides", "design": {"metal": "CuPd(110)", "substrate": "BeO(11-20)"}, "interface": "CuPd(110) on BeO(11−20) (wurtzite structure)", "metal_structure": "caesium chloride", "model": "A clean film on a clean face, at 0 K. It is strained to a common cell with at least six of its atoms to a layer, and never to a smaller one or a multiple of that, even where the two lattices match, so it usually meets the face at many different sites. The work of adhesion is the work to part them, or twice the metal's surface energy if that is less. The contact angle follows from it by the Young–Dupré equation.", "method": "r²SCAN+rVV10 with PAW at 450 eV, in the DFT code. The learned potential PET-MAD searched for the face's reconstruction and the film's placing, and DFT relaxed the lowest that it found, with the ceramic's lower half held and the film's outer layers rigid. There is no dipole correction. Each material's crystal and surface energy, and an insulator's band edges, were calculated once beforehand, and aren't among this design's timed runs.", "check_against_measurements": {"summary": "The work of adhesion was compared with published wetting, mostly read at second hand (Harding 1970, Ogino 1973, Li 1992, Gladkikh 2015, and others). Nearly all is of liquid drops, whose works were divided by 0.78, the median ratio of the liquids' measured tensions to the calculated surface energies. On 46 pairs, changes were 0.73 J/m² off, against 0.84 for predicting none, but changes of substrate alone were no better than predicting none, and Fe, Co and Ni on silica came out about 1 J/m² too low. So the least change is supported only for a change of metal. A single contact angle, fitted to all pairs, does better, at 0.60. Pairs that reacted in the laboratory were left out, though some are allowed here, such as Ti on MgO. The angle was not scored, and the height and the barrier are unchecked. Three pairs that were found later, on Y₂O₃ and BaTiO₃, were missed by 0.4 to 0.6 J/m², and leave those figures nearly as they are. Only 16 of the listed crystals were compared, so the rest are unchecked, as are films of Sb, Bi and compounds.", "properties": {"work of adhesion": {"bar": "missed, with an error in a change of 0.73 J/m² where at most 0.45 was allowed, and 73% of signs right where 80% were needed", "least_change_taken_as_resolved": "0.8 J/m²"}}, "failed": {"a work of adhesion's change between two substrates": "an error in a change of 0.68 J/m², against a bar of 0.45 and 0.60 for predicting no change"}}, "known_limit": "The work to part is the strained film's, while the metal's surface energy is the unstrained one. The contact angle, the cap on the work of adhesion and any interface energy therefore mix the two, and may be biased where the strain changes the film's area by over 5%, as it does in this cell. The size of that bias wasn't calculated.", "warnings": ["The film is perfectly ordered, and none of its elements is let gather at a face. Its contact angle is only formal."], "work_of_adhesion_J_per_m2": 0.89, "work_to_part_J_per_m2": 0.89, "work_to_part_before_sides_relax_J_per_m2": 1.09, "work_to_part_by_PET_MAD_J_per_m2": 0.6, "given_back_as_sides_relax_J_per_m2": {"film": 0.05, "ceramic": 0.15}, "contact_angle_degrees": 123, "metal_surface_energy_J_per_m2": 1.95, "ceramic_surface_energy_mean_of_both_faces_J_per_m2": 1.84, "first_layer_above_highest_ceramic_atom_angstrom": 2.21, "first_layer_to_nearest_ceramic_atom": {"Cu–Be": {"least_angstrom": 2.54, "mean_angstrom": 2.67, "film_atoms": 3, "film_atoms_near_the_least": 3, "near_means_within_angstrom": 0.35}, "Cu–O": {"least_angstrom": 2.14, "mean_angstrom": 2.57, "film_atoms": 3, "film_atoms_near_the_least": 2, "near_means_within_angstrom": 0.35}, "Pd–Be": {"least_angstrom": 2.54, "mean_angstrom": 2.69, "film_atoms": 3, "film_atoms_near_the_least": 3, "near_means_within_angstrom": 0.35}, "Pd–O": {"least_angstrom": 2.28, "mean_angstrom": 2.59, "film_atoms": 3, "film_atoms_near_the_least": 2, "near_means_within_angstrom": 0.35}}, "in_the_top_angstrom_of_a_cell_of_the_bare_face": "2 O and 2 Be", "area_angstrom2": 40.6, "film_principal_strains": [0.046, 0.04], "angle_as_laid_between_film_shortest_in_plane_bond_and_face_shortest_repeat_degrees": 35.4, "k_mesh": [6, 3, 1], "electron_barrier_with_HSE06_edges_eV": 5.35, "ceramic_HSE06_gap_on_its_mesh_eV": 9.63, "barrier_range_over_the_middle_atoms_eV": 0.3, "barrier_definition": "The bulk's HSE06 conduction edge, lined up on the electrostatic potential at the slab's middle atoms, less the slab's r²SCAN+rVV10 Fermi level. The range is the span of those atoms' line-ups. That span is between single sites of a thin, relaxed slab, and isn't the mean's error. In 173 test designs the innermost atoms alone moved the mean by at most about 0.25 eV.", "bulk_HSE06_and_r2SCAN_edges_seconds_on_16_CPUs": 11, "crystals": ["CuPd is indexed in Pm-3m, with a = 2.966 Å, as DFT relaxed it. It started from the Crystallography Open Database's entry 9008813, which PET-MAD relaxed first."], "structure_relaxed_by_PET_MAD": {"cell_angstrom": [[0.0, 4.362, 0.0], [-9.307, 0.0, 0.0], [0.0, 0.0, 27.387]], "elements": ["Be", "Be", "O", "O", "Be", "Be", "O", "O", "Be", "Be", "Be", "Be", "O", "O", "O", "O", "Be", "Be", "O", "O", "Be", "Be", "O", "O", "Be", "Be", "Be", "Be", "O", "O", "O", "O", "Be", "Be", "Be", "Be", "O", "O", "O", "O", "Be", "Be", "O", "O", "Be", "Be", "O", "O", "Be", "Be", "Be", "Be", "O", "O", "O", "O", "Pd", "Pd", "Pd", "Cu", "Cu", "Cu", "Pd", "Pd", "Pd", "Cu", "Cu", "Cu", "Pd", "Pd", "Pd", "Cu", "Cu", "Cu", "Pd", "Pd", "Pd", "Cu", "Cu", "Cu"], "positions_angstrom": [[-1.718, 2.07, 5.68], [-6.371, 2.07, 5.68], [-1.571, 0.567, 5.5], [-6.225, 0.567, 5.5], [-2.934, 4.251, 5.682], [-7.588, 4.251, 5.682], [-3.082, 2.748, 5.502], [-7.736, 2.748, 5.502], [-0.76, -0.0, 6.768], [-5.413, -0.0, 6.768], [-3.893, 2.181, 6.768], [-8.547, 2.181, 6.768], [-0.779, 2.714, 6.8], [-5.433, 2.714, 6.8], [-3.874, 0.533, 6.801], [-8.527, 0.533, 6.801], [-1.554, 2.173, 8.177], [-6.208, 2.173, 8.177], [-1.545, 0.528, 8.163], [-6.198, 0.528, 8.163], [-3.098, 4.354, 8.178], [-7.752, 4.354, 8.178], [-3.108, 2.708, 8.164], [-7.762, 2.708, 8.164], [-0.776, 4.357, 9.509], [-5.429, 4.357, 9.509], [-3.878, 2.176, 9.509], [-8.531, 2.176, 9.509], [-0.776, 2.71, 9.509], [-5.429, 2.71, 9.509], [-3.878, 0.528, 9.509], [-8.531, 0.528, 9.509], [-3.103, 4.352, 10.839], [-7.746, 4.356, 10.826], [-1.56, 2.172, 10.821], [-6.202, 2.172, 10.833], [-3.109, 2.708, 10.871], [-7.75, 2.713, 10.869], [-1.554, 0.53, 10.857], [-6.196, 0.53, 10.864], [-3.882, 2.178, 12.242], [-8.549, 2.177, 12.206], [-3.878, 0.538, 12.241], [-8.542, 0.542, 12.205], [-0.765, 4.356, 12.199], [-5.41, 4.36, 12.224], [-0.761, 2.72, 12.198], [-5.425, 2.723, 12.243], [-2.979, 4.294, 13.432], [-7.67, 4.299, 13.378], [-1.646, 2.096, 13.349], [-6.336, 2.113, 13.394], [-3.036, 2.751, 13.519], [-7.762, 2.758, 13.533], [-1.548, 0.571, 13.493], [-6.267, 0.581, 13.474], [-0.594, 4.965, 15.648], [-3.666, 4.982, 15.833], [-6.617, 4.981, 15.748], [-2.134, 2.797, 15.759], [-5.149, 2.807, 15.806], [-8.318, 2.763, 15.568], [-0.478, 2.773, 17.695], [-3.614, 2.786, 17.809], [-6.793, 2.769, 17.736], [-2.028, 4.957, 17.758], [-5.211, 4.95, 17.818], [-8.309, 4.953, 17.671], [-0.525, 4.963, 19.79], [-3.627, 4.963, 19.79], [-6.73, 4.963, 19.79], [-2.076, 2.782, 19.79], [-5.178, 2.782, 19.79], [-8.281, 2.782, 19.79], [-0.525, 2.782, 21.887], [-3.627, 2.782, 21.887], [-6.73, 2.782, 21.887], [-2.076, 4.963, 21.887], [-5.178, 4.963, 21.887], [-8.281, 4.963, 21.887]]}, "structure_relaxed_by_DFT": {"cell_angstrom": [[0.0, 4.362, 0.0], [-9.307, 0.0, 0.0], [0.0, 0.0, 27.387]], "elements": ["Be", "Be", "O", "O", "Be", "Be", "O", "O", "Be", "Be", "Be", "Be", "O", "O", "O", "O", "Be", "Be", "O", "O", "Be", "Be", "O", "O", "Be", "Be", "Be", "Be", "O", "O", "O", "O", "Be", "Be", "Be", "Be", "O", "O", "O", "O", "Be", "Be", "O", "O", "Be", "Be", "O", "O", "Be", "Be", "Be", "Be", "O", "O", "O", "O", "Pd", "Pd", "Pd", "Cu", "Cu", "Cu", "Pd", "Pd", "Pd", "Cu", "Cu", "Cu", "Pd", "Pd", "Pd", "Cu", "Cu", "Cu", "Pd", "Pd", "Pd", "Cu", "Cu", "Cu"], "positions_angstrom": [[-1.718, 2.07, 5.68], [-6.371, 2.07, 5.68], [-1.571, 0.567, 5.5], [-6.225, 0.567, 5.5], [-2.934, 4.251, 5.682], [-7.588, 4.251, 5.682], [-3.082, 2.748, 5.502], [-7.736, 2.748, 5.502], [-0.76, 0.0, 6.768], [-5.413, 0.0, 6.768], [-3.893, 2.181, 6.768], [-8.547, 2.181, 6.768], [-0.779, 2.714, 6.8], [-5.433, 2.714, 6.8], [-3.874, 0.533, 6.801], [-8.527, 0.533, 6.801], [-1.554, 2.173, 8.177], [-6.208, 2.173, 8.177], [-1.545, 0.528, 8.163], [-6.198, 0.528, 8.163], [-3.098, 4.354, 8.178], [-7.752, 4.354, 8.178], [-3.108, 2.708, 8.164], [-7.762, 2.708, 8.164], [-0.776, 4.357, 9.509], [-5.429, 4.357, 9.509], [-3.878, 2.176, 9.509], [-8.531, 2.176, 9.509], [-0.776, 2.71, 9.509], [-5.429, 2.71, 9.509], [-3.878, 0.528, 9.509], [-8.531, 0.528, 9.509], [-3.104, 4.356, 10.859], [-7.745, 4.36, 10.842], [-1.559, 2.175, 10.84], [-6.197, 2.177, 10.854], [-3.111, 2.708, 10.859], [-7.75, 2.711, 10.856], [-1.553, 0.527, 10.846], [-6.192, 0.53, 10.855], [-3.876, 2.178, 12.259], [-8.544, 2.18, 12.218], [-3.875, 0.534, 12.242], [-8.543, 0.54, 12.197], [-0.764, 4.353, 12.206], [-5.41, 4.362, 12.239], [-0.761, 2.715, 12.195], [-5.424, 2.722, 12.241], [-2.986, 4.292, 13.469], [-7.687, 4.304, 13.401], [-1.631, 2.093, 13.383], [-6.324, 2.123, 13.431], [-3.028, 2.746, 13.502], [-7.757, 2.762, 13.508], [-1.548, 0.562, 13.47], [-6.281, 0.585, 13.455], [-0.591, 5.002, 15.622], [-3.653, 5.015, 15.809], [-6.59, 5.009, 15.713], [-2.114, 2.833, 15.762], [-5.129, 2.836, 15.809], [-8.32, 2.794, 15.577], [-0.476, 2.81, 17.685], [-3.6, 2.817, 17.782], [-6.795, 2.808, 17.708], [-2.024, 4.994, 17.735], [-5.208, 4.988, 17.787], [-8.295, 4.994, 17.637], [-0.522, 4.971, 19.742], [-3.624, 4.971, 19.742], [-6.726, 4.971, 19.742], [-2.073, 2.79, 19.742], [-5.175, 2.79, 19.742], [-8.277, 2.79, 19.742], [-0.522, 2.79, 21.84], [-3.624, 2.79, 21.84], [-6.726, 2.79, 21.84], [-2.073, 4.971, 21.84], [-5.175, 4.971, 21.84], [-8.277, 4.971, 21.84]]}, "run_times": ["search of a film's placings with PET-MAD (80 atoms): 49 s on 16 vCPUs (AMD EPYC).", "r²SCAN+rVV10 relaxation of a slab, 5 runs (24 to 80 atoms): 37 to 185 s each on 16 vCPUs (AMD EPYC, Intel Xeon).", "r²SCAN+rVV10 levels of a slab (80 atoms): 35 s on 16 vCPUs (AMD EPYC)."]}